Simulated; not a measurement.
{"formula": "Ti2CoAl", "space_group": "I4/mmm", "property": "orbital make-up of the electronic states", "method": {"name": "r²SCAN, with Löwdin's projections of the states", "program": "our DFT code", "known_error": "In our tests on 61 crystals, our DFT code and VASP agreed within 0.05 eV on a centre and 1 point on a share nine times in ten, but another choice of orbitals often changes a share by 10 to 60% of itself, and typically moves a centre by 0.1 eV, or by 0.3 for an early metal's d and 0.7 for a metal's p."}, "notes": ["Our DFT code projects the states on free atoms' orbitals, made orthogonal by Löwdin's method, and our own script averages over energy, so counts and shares are approximate.", "A shell's centre is the mean energy of the middle 80% of its filled states, over all its element's atoms, and its marks are the means around their 10% and 90% points. Its count includes its share of the bonds, so a formally empty shell has one too.", "Energies are from the Fermi level, and states are counted down to −12 eV, or −17 for Ti 3d and Al 3p. A shell may have gaps between its marks, so its centre is a mean and needn't be a level. Weight in a distant band can pull a mark far out, and the centre too.", "Densities of states are of both spins, and are converged to about 5%, except beside narrow peaks and in dips. Those at the Fermi level are averaged over about 0.1 eV, so beside a steep edge they take in its tail.", "The rest of the states lies in shells that aren't named, such as most elements' outer s, or in no orbital, as between the atoms. Most metals' empty p shells aren't projected on, so their neighbours' counts and shares take in part of that weight.", "The remaining notes are on the crystal's structure and ground state.", "r²SCAN puts the magnetic metals Cr, Fe and Co too low in energy beside many of their compounds, so one that has been made can seem unstable, most of all where that element is among its competing phases.", "r²SCAN can give a metal moments that are too large, or that the real one lacks, and can choose the wrong order."], "structure": {"cell": {"a": 4.125, "c": 13.708}, "sites": [["Ti", "4c", 0, 0.5, 0], ["Ti", "4e", 0, 0, 0.1447], ["Co", "4d", 0, 0.5, 0.25], ["Al", "4e", 0, 0, 0.355]], "relaxed_in": "r²SCAN", "starting_structure": "a calculated one from the Alexandria database"}, "values": {"filled_shells": {"Ti 3d": {"electrons_per_atom": 2.9, "centre_eV": -1.48, "lower_mark_eV": -3.7, "upper_mark_eV": -0.3}, "Co 3d": {"electrons_per_atom": 7.9, "centre_eV": -2.26, "lower_mark_eV": -3.8, "upper_mark_eV": -1.0}, "Al 3p": {"electrons_per_atom": 2.7, "centre_eV": -2.88, "lower_mark_eV": -5.2, "upper_mark_eV": -0.8}}, "states_at_the_fermi_level_per_eV_per_atom": 0.64, "mean_states_per_eV_per_atom_in_ranges_from_the_fermi_level": {"−1.5 to 0 eV": 1.02, "−0.3 to 0 eV": 0.75, "0 to 0.3 eV": 0.64, "0 to 1.5 eV": 0.79}, "shares_at_the_fermi_level_percent": {"Ti 3d": 66, "Co 3d": 15, "Al 3p": 9, "the rest": 11}, "states_at_the_fermi_level_per_eV_per_atom_of_its_element": {"Ti 3d": 0.84, "Co 3d": 0.38, "Al 3p": 0.23}}, "ground_state": {"method": "r²SCAN", "program": "our DFT code", "energy_above_hull_meV_per_atom": 49, "magnetic_order": "ferrimagnetic"}, "notes_on_the_results": {"notes": ["Within 1.5 eV of the Fermi level the density of states, per eV and atom and averaged over about 0.1 eV, is highest (1.40) at −1.45 eV. Within 1.5 eV of the Fermi level it is lowest (0.58) at +0.10 eV."]}, "run_times": {"this_property": ["Our DFT code, r²SCAN single point with density of states (16 atoms, 243 k-points, 1,280-point k-mesh for the density of states, spin-polarised): 9.2 min on 4 vCPUs (Intel Xeon)."]}}